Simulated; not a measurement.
{"formula": "Y2C", "space_group": "R-3m", "property": "relaxed structure and ground state", "method": {"name": "r²SCAN+rVV10", "program": "dft", "in_general": "The crystal is relaxed with density functional theory in a plane-wave PAW code, using r²SCAN+rVV10, with spin. That is r²SCAN, a meta-GGA functional, with the nonlocal rVV10 term for dispersion forces. DFT starts from a learned potential's guess (PET-MAD or PET-OMat) where that lies near the starting structure, and from the starting structure too where the guess goes far. A few collinear magnetic orders are tried wherever a moment survives, and the relaxation keeps the starting symmetry unless such an order lowers it. All this is at 0 K, for perfectly ordered crystals, without zero-point energy, spin–orbit coupling or a Hubbard U."}, "structure": {"cell": {"a": 3.609, "c": 18.311}, "sites": [["Y", "6c", 0, 0, 0.2601], ["C", "3a", 0, 0, 0]], "relaxed_in": "r²SCAN+rVV10", "starting_structure": "a measured one from the Crystallography Open Database", "before_relaxation": {"space_group": "R-3m", "cell": {"a": 3.625, "c": 17.964}, "sites": [["Y", "6c", 0, 0, 0.2579], ["C", "3a", 0, 0, 0]]}}, "values": {"volume_Å3_per_atom": 22.95, "density_g_per_cm3": 4.58, "formation_energy_eV_per_atom": -0.428, "cohesive_energy_eV_per_atom": 5.89, "band_gap_eV": 0.0, "magnetic_order": "ferromagnetic", "net_spin_moment_μB_per_formula_unit": 0.29, "largest_atomic_spin_moment_μB": 0.02}, "measured": ["Measured at an unlisted temperature: a = 3.625 Å and c = 17.964 Å (Maehlen et al., Journal of Alloys and Compounds 351, 151, 2003; COD 1531888). The relaxed volume is 1.0% larger. In the measured cell, the relaxed fractional coordinates put every atom within 0.04 Å of its measured place."], "notes_on_the_results": {"notes": ["Relaxed Y₂C: space group R-3m, 3 atoms in the primitive cell, 22.95 Å³ per atom, 4.58 g/cm³", "Neighbours: Y has 3 C at 2.48 Å and 9 Y (3 at 3.40 and 6 at 3.61 Å). C has 6 Y at 2.48 Å [CY₆ octahedron, angles 87 to 93°].", "The strongest bonds, judged by their lengths, form layers, and the shortest contact between those is Y–Y at 4.01 Å.", "Formation energy: −0.428 eV per atom, from hcp Y (space group P6_3/mmc, ferromagnetic in r²SCAN+rVV10, unlike the real metal; the moments lower it by about 40 meV per atom) and graphite (space group P6_3/mmc).", "Cohesive energy: 5.89 eV per atom, from free atoms. The elements' own are Y 4.34, C 7.71. The calculated values leave out spin–orbit coupling.", "Magnetism: ferromagnetic, with a net moment of 0.29 μB per formula unit (μ₀M = 0.049 T). It lies between the atoms. DFT often gives a metal weak moments that the real one lacks, so these may not be real.", "This is the lowest state found from seven collinear starts. On the structure relaxed from parallel spins, rougher runs with fewer k-points give the states these energies in meV per Y: parallel, 0; no moments, +15.3. With each relaxed and with the full k-points, the best other state lies 16.4 meV per Y higher. Most of the moment lies outside the spheres of the atoms that count as magnetic, so these energies aren't couplings between those atoms' spins, and aren't counted as such.", "Band gap (r²SCAN+rVV10): none, so it is a metal. The density of states at the Fermi level, averaged over about 0.1 eV, is 0.41 per eV per atom. Its spin polarisation is 6%, in favour of the minority spin."]}, "run_times": {"this_calculation": ["r²SCAN+rVV10 single point, 10 runs: from 4 s (3 atoms, 512 k-points, spin-polarised, light settings) to 21 s (6 atoms, 250 k-points, spin-polarised, light settings) on 4 vCPUs, summing to 95 s.", "r²SCAN+rVV10 relaxation, 4 runs (3 atoms): from 5 s (500 k-points, 4 steps) to 18 s (2,916 k-points, spin-polarised, 4 steps) on 4 vCPUs, summing to 56 s.", "r²SCAN+rVV10 single point with band energies (3 atoms, 2,916 k-points, bands at 300 k-points, spin-polarised): 26 s on 4 vCPUs (Intel Xeon 6975P-C).", "Together these used 12 vCPU-minutes."]}}